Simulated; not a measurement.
{"formula": "Ti3MnGa2C2", "space_group": "P3m1", "property": "Bader charges", "method": {"name": "r²SCAN, with Bader's analysis of the density", "program": "our DFT code", "known_error": "In our tests on over 100 crystals, our DFT code's and VASP's mean charges of an element differed by 0.01 e in the median, and by about 0.3 e at most, in perchlorates, where our DFT code's match a calculation with all the electrons."}, "notes": ["Sites are numbered by element in the order of the structure's list, and are given only where an element's atoms differ by 0.05 e or more.", "A Bader charge is not an oxidation state: in a salt it's usually smaller, and in an alloy it also counts how the atoms share the space.", "Our own script averages the atoms' charges, and gives any maximum of the density on a bond between two like atoms of a non-metal or metalloid to those atoms.", "Electrons between the atoms, as in an electride, count as an atom's unless the density has a maximum there.", "The remaining notes are on the crystal's structure and ground state.", "r²SCAN can give a metal moments that are too large, or that the real one lacks, and can choose the wrong order."], "caution": "The crystal's structure or ground state is in some doubt; see the notes after the results.", "structure": {"cell": {"a": 3.037, "c": 13.037}, "sites": [["Ti", "1a", 0, 0, 0], ["Ti", "1a", 0, 0, 0.3346], ["Ti", "1b", "1/3", "2/3", 0.5114], ["Mn", "1b", "1/3", "2/3", 0.8352], ["Ga", "1a", 0, 0, 0.6781], ["Ga", "1b", "1/3", "2/3", 0.1668], ["C", "1c", "2/3", "1/3", 0.4229], ["C", "1c", "2/3", "1/3", 0.9091]], "relaxed_in": "r²SCAN", "starting_structure": "a calculated one from the Open Quantum Materials Database"}, "values": {"mean_charges_e": {"Ti": 1.5, "Mn": 0.85, "Ga": -0.79, "C": -1.87}, "charges_of_unlike_sites_e": {"Ga1": -0.63, "Ga2": -0.96, "C1": -2.06, "C2": -1.69}, "mean_basin_volumes_Å3": {"Ti": 9.6, "Mn": 10.3, "Ga": 20.5, "C": 12.0}}, "ground_state": {"method": "r²SCAN", "program": "our DFT code", "energy_above_hull_meV_per_atom": 101, "magnetic_order": "antiferromagnetic", "kind_of_order_is_decided_in_this_method": false}, "notes_on_the_results": {"notes": ["The remaining notes are on the crystal's structure and ground state.", "The magnetic order is undecided, since the lowest states are too close to rank with confidence."]}, "run_times": {"this_property": ["Our DFT code, r²SCAN single point with Bader charges (16 atoms, 512 k-points, spin-polarised): 33 s on 16 vCPUs (AMD EPYC)."]}}